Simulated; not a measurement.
{"formula": "Ca2U2O7", "space_group": "P-1", "property": "refractive index and optical absorption", "method": {"name": "r²SCAN+U by independent particles, moved to HSE06's gap, without excitons, local fields, phonons or spin–orbit coupling", "program": "dft", "known_error": "We have no test on magnets, and in our tests on 54 other crystals with direct gaps over 1.2 eV, it missed the refractive index measured below the gap by 3% on average."}, "notes": ["In a magnet one shift for all transitions is crude, and those within an ion's own shell, which colour many such crystals, are missing. With uranium, spin–orbit coupling could lower the edge by anything from almost nothing to about 1.2 eV, and no value from this spectrum is corrected for that. If p, d or f levels of uranium form a band edge, spin–orbit coupling mixes them, which can brighten a weak or forbidden transition, though not one that parity forbids, and can shrink the spread between polarisations. r²SCAN+U misplaces the f levels of uranium, so the transitions from or to them are unreliable.", "Spin–orbit coupling, which is left out, splits a partly filled f shell, and may change the gap and this spectrum markedly.", "The onsets share the error of HSE06's gap. We have no test on such magnets, and in our tests on four magnetic dioxides of actinides HSE06 missed the measured gap by 0.3 eV on average.", "Coordinates of k are in the reciprocal axes of the conventional cell.", "The remaining notes are on the crystal's structure and ground state.", "The ground state's moments on uranium are the spins alone, without the orbital moments that spin–orbit coupling brings. The real moments on uranium, and their order, may be quite different, or they may vanish.", "In our tests on UO₂, CeO₂ and CeF₃, the gap in r²SCAN+U was about 1 to 3 eV too narrow (against the measured gaps in Chen and Kaltsoyannis, J. Phys. Chem. C 126, 11426, 2022; Lukens et al., Chemical Science, 2023; and Itoh et al., Journal of Luminescence, 2009).", "With spin–orbit coupling a gap in r²SCAN+U is usually too narrow, so it needn't be nearer the real one than the gap without.", "r²SCAN+U can choose the wrong magnetic order, or give one to a crystal that really has none."], "caution": "The crystal's structure or ground state is in some doubt; see the notes after the results.", "values": {"refractive_index_at_long_wavelengths": 1.98, "electronic_permittivity": 3.91, "refractive_index_at_589_nm": 2.02, "refractive_index_at_589_nm_by_polarisation": {"at 31° from c": 1.97, "at 31° from b": 1.98, "perpendicular to the bc plane": 2.11}, "birefringence_at_long_wavelengths": 0.145, "birefringence_at_589_nm": 0.145, "abbe_number": 32, "onset_of_direct_absorption_at_1_per_μm_eV": 3.43, "onset_above_band_gap_eV": 0.61, "onset_of_direct_absorption_at_10_per_μm_eV": 5.33, "direct_absorption_at_589_nm_per_μm": 0, "efficiency_of_an_ideal_solar_cell_0.5_μm_thick_by_direct_absorption_percent": 1.9}, "structure": {"cell": {"a": 6.383, "b": 6.858, "c": 7.855, "alpha": 89.66, "beta": 72.17, "gamma": 79.62}, "sites": [["Ca", "2i", 0.469, 0.2577, 0.3802], ["Ca", "2i", 0.4931, 0.2356, 0.8769], ["U", "1a", 0, 0, 0], ["U", "1b", 0, 0, 0.5], ["U", "2i", 0.013, 0.5276, 0.2461], ["O", "2i", 0.0647, 0.3016, 0.0244], ["O", "2i", 0.067, 0.3054, 0.4456], ["O", "2i", 0.0713, 0.8663, 0.2298], ["O", "2i", 0.3153, 0.4459, 0.6714], ["O", "2i", 0.3323, 0.9223, 0.4464], ["O", "2i", 0.3407, 0.4795, 0.1682], ["O", "2i", 0.3466, 0.9288, 0.8889]], "relaxed_in": "r²SCAN+U (U = 1 eV on uranium)", "starting_structure": "a guess, made by putting other elements into another crystal's structure, and relaxing or resizing it with learned potentials"}, "ground_state": {"method": "r²SCAN+U", "program": "dft", "energy_above_hull_meV_per_atom": 0, "magnetic_order": "ferromagnetic", "kind_of_order_is_decided_in_this_method": false}, "notes_on_the_results": {"notes": ["Every transition is moved up by 1.35 eV, which makes the least direct gap 2.82 eV, as in HSE06. That is also its band gap.", "The transition across r²SCAN+U's least direct gap, at the zone-boundary point k = (0, 0.5, 0), is forbidden or nearly so: its Kane energy 2|p|²/m is under 0.01 eV. No transition at that point up to 3.0 eV higher has a mean Kane energy of 1 eV.", "Direct absorption that is under 1 per μm, but can still matter in a thick piece, begins at the least direct gap of 2.82 eV.", "Some polarisation reaches 1 per μm at 3.17 eV, and at 4.52 eV all of them do, a spread of 1.35 eV. The first polarisation lies at 5° from c and the last at 18° from a, 61° apart. In between, the strongest absorption falls back to 0.65 per μm, at 3.58 eV.", "Up to 10 eV, the mean ε₂, smoothed by 0.1 eV, has a peak of 4.1 at 8.4 eV.", "Sunlight (AM1.5G) offers 2.9 mA/cm² above the band gap of 2.82 eV, of which a film 500 nm thick on a mirror, with no reflection at its front, absorbs 0.8. With only the radiative loss of a perfect absorber with that gap, a film's efficiency would be 1.9%.", "The remaining notes are on the crystal's structure and ground state.", "The magnetic order is undecided, since the lowest states are too close to rank with confidence.", "The gap depends on the order: in r²SCAN+U and on the same k-points, another state, with opposed spins and no net moment, has a gap that is 0.19 eV wider."]}, "run_times": {"this_property": ["HSE06 single point with band energies, 2 runs (22 atoms, 24 k-points, bands at 4 k-points, spin-polarised): 9.8 to 12 min each on 16 vCPUs (Intel Xeon).", "PBEsol+U single point, 2 runs (22 atoms, 12 k-points, spin-polarised): 42 to 45 s each on 4 vCPUs (Intel Xeon).", "PBEsol+U search for the lowest filling of the orbitals (22 atoms, 12 k-points, spin-polarised, light settings): 2.1 min on 4 vCPUs (Intel Xeon).", "r²SCAN+U single point with independent-particle optics, 2 runs (22 atoms, 144 k-points, spin-polarised): 4.4 min (1 k-point for the optics, 97 empty bands) and 28 min (136 empty bands, k·p interpolation between the k-points) on 16 vCPUs (Intel Xeon).", "Together these used 15 vCPU-hours."]}}